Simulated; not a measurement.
{"formula": "Ti6Ta2Nb", "space_group": "Ibam", "property": "magnetic ground state among collinear orders", "method": {"name": "r²SCAN", "program": "dft", "known_error": "On metals with no moment on V to Ni or in an f shell in our tests, it told rightly whether a magnet has a net moment or is an antiferromagnet in 4 of 7, gave moments to 7 of 18 that have no magnetic order, and made weak magnets' moments several times too large. Its competing phases and elements may have used any of our builds. Put on one zero, their energies agreed within 0.13 meV per atom in nine of ten, but about one magnetic run in fifty ended in another state."}, "notes": ["The values leave out spin–orbit coupling."], "values": {"magnetic_order": "none", "kind_of_order_is_decided_in_this_method": true, "net_moment_μB_per_formula_unit": 0.0}, "structure": {"cell": {"a": 5.084, "b": 7.426, "c": 16.909}, "sites": [["Ti", "8h", 0, 0, 0.0843], ["Ti", "16k", 0.0879, 0.3229, 0.1662], ["Ta", "8j", 0.0935, 0.6728, 0], ["Nb", "4a", 0, 0, 0.25]], "relaxed_in": "r²SCAN", "starting_structure": "a calculated one from the Alexandria database"}, "ground_state": {"method": "r²SCAN", "program": "dft", "energy_above_hull_meV_per_atom": 86}, "notes_on_the_results": {"notes": ["No lower state came from starting with parallel or opposed spins."]}}